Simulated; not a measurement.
{"formula": "Cu2In2SeS3", "space_group": "C2", "property": "spin–orbit splittings at the band edges", "method": {"name": "r²SCAN with spin–orbit coupling", "program": "dft", "known_error": "In our tests on 11 semiconductors with no atom heavier than tellurium, r²SCAN's split-off energies were typically 5% under the measured ones (in Carrier and Wei, arXiv:cond-mat/0403409), while its gaps are usually too narrow, and its spin splittings have had only one test against measurement (Sakano et al., arXiv:1205.3005)."}, "notes": ["The bands, and so the gap, were made self-consistent with spin–orbit coupling, with no atom moved.", "The remaining notes are on the crystal's structure and ground state.", "r²SCAN puts Cu's and Ag's filled d levels too high, so such a compound's gap is typically 0.6 to 1.1 eV too narrow, and can close."], "caution": "Some of these results are doubtful; see the notes after them.", "structure": {"cell": {"a": 12.567, "b": 5.592, "c": 5.586, "beta": 116.3}, "sites": [["Cu", "4c", 0.1324, 0, 0.3984], ["In", "4c", 0.1263, 0.4806, 0.8718], ["Se", "2a", 0, 0.7727, 0], ["S", "2b", 0, 0.2086, 0.5], ["S", "4c", 0.25, 0.7367, 0.7243]], "relaxed_in": "r²SCAN", "starting_structure": "a calculated one from the Open Quantum Materials Database"}, "values": {"r²SCAN_gap_without_the_coupling_eV": 0.29, "r²SCAN_gap_with_the_coupling_eV": 0.28, "valence_top_at": "Γ", "conduction_bottom_at": "Γ", "valence_spin_splitting_meV": 1, "valence_spin_splitting_coefficient_α_eV_Å": 0.11, "conduction_spin_splitting_meV": 2, "conduction_spin_splitting_coefficient_α_eV_Å": 0.33}, "measured": ["Measured on CuInS1.5Se0.5 (alloy, I-42d): band gap 1.3 eV (film, spray pyrolysis).", "Measured on CuInSe0.5S1.5 (alloy, I-42d): band gap 1.33 eV (film, 295 K, optical transmission)."], "ground_state": {"method": "r²SCAN", "program": "dft", "energy_above_hull_meV_per_atom": 3, "magnetic_order": "none"}, "notes_on_the_results": {"notes": ["r²SCAN's gap with the coupling, 0.28 eV, is well under HSE06's with spin–orbit coupling, 1.08, which can make the spin splittings many times too large.", "Without the coupling, the valence edge at Γ has three levels within 58 meV. With it, the second pair of levels there lies 58 meV lower than the first, and the third 63 meV lower. The closest fit to one threefold level has a split-off energy of 8.4 meV. That doesn't count as a value, since unrelated levels can fit so small an energy by chance.", "Without the coupling, the conduction edge isn't a threefold level that lies clear of the other bands, so it gets no split-off energy.", "Spins at the valence edge: the band's two branches lie 1.1 meV apart. The edge lies 0.015 Å⁻¹ from Γ, where time reversal makes them meet, and under 1 meV higher than the band there. Near Γ they part by 2αk, with a linear coefficient α of 0.11 eV Å along [2 0 −1] and next to nothing across it. The spins mix Rashba's pattern with a radial one. Their component along any one axis makes up at most 85% of their squared length, with each direction of k weighted by its splitting squared.", "Spins at the conduction edge: the band's two branches lie 1.7 meV apart. Near Γ they part by 2αk, with a linear coefficient α of 0.33 eV Å roughly along [1 0 −1], 0.26 roughly along [1 0 3], and 0.11 at right angles to both. The spins circle round the point at right angles to k, in Rashba's pattern. Their component along any one axis makes up at most 57% of their squared length, with each direction of k weighted by its splitting squared."]}, "run_times": {"this_property": ["r²SCAN+SOC single point with band energies (8 atoms, 96 k-points, with a search for the band edges): 1.8 min on 16 vCPUs (AMD EPYC)."]}}